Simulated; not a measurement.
{"formula": "K2TiF5", "space_group": "Pnma", "property": "effective masses", "method": {"name": "r²SCAN+U without spin–orbit coupling or phonons, as the bare bands' conductivity masses, averaged over each edge's carriers at 300 K", "program": "The DFT code and BoltzTraP2 26.3.1"}, "notes": ["A carrier's mass is the harmonic mean over directions.", "The distance to the next band is the least at one k-point, among the states within 0.1 eV of the edge.", "A density-of-states mass is that of one band with both spins which would hold as many carriers.", "The moments are held in their order, which a real crystal may have lost at 300 K. Another order, even of nearly the same energy, can halve or double a heavy mass.", "Values are capped at 50 mₑ. A heavier mass is only rough, and the interpolation's noise can make it far too light.", "These masses can depend strongly on the U, and with the same U two codes differed by a quarter in one of our tests. Real carriers in such a crystal may hop as small polarons, which are left out.", "The remaining notes are on the crystal's structure and ground state.", "In our tests on five chlorides and bromides, the gap in r²SCAN with a U was up to 1.5 eV too narrow. We have tested no fluoride, whose gap may be several eV too narrow.", "r²SCAN+U can choose the wrong magnetic order, or give one to a crystal that really has none.", "A U can give moments to a compound with one d electron that really has none, as it does the metal SrVO₃, and VO₂, whose ions really pair."], "caution": "Some of these results are doubtful; see the notes after them.", "structure": {"cell": {"a": 5.969, "b": 7.561, "c": 10.755}, "sites": [["K", "4c", 0.0146, 0.25, 0.3598], ["K", "4c", 0.418, 0.25, 0.7963], ["Ti", "4a", 0, 0, 0], ["F", "4c", 0.1253, 0.25, 0.9893], ["F", "8d", 0.1239, 0.5285, 0.8283], ["F", "8d", 0.2175, 0.0668, 0.5692]], "relaxed_in": "r²SCAN+U (U = 1.4 eV on Ti)", "starting_structure": "a calculated one from the Materials Project"}, "values": {"electron_mass_mₑ": 24, "electron_masses_by_direction_mₑ": {"along b": 8.0, "along a": "over 50", "along c": "over 50"}, "electron_density_of_states_mass_mₑ": 16, "effective_density_of_conduction_states_at_300_K_per_cm3": 1.7e+21, "conduction_bottom_at": "Γ", "distance_to_the_next_conduction_band_of_its_spin_eV": 0.0, "distance_to_the_conduction_bottom_of_the_other_spin_eV": 0.65, "hole_mass_mₑ": 13, "hole_masses_by_direction_mₑ": {"along b": 4.5, "along c": "over 50", "along a": "over 50"}, "hole_density_of_states_mass_mₑ": 12, "effective_density_of_valence_states_at_300_K_per_cm3": 1.1e+21, "valence_top_at": "Γ", "distance_to_the_next_valence_band_of_its_spin_eV": 0.0, "distance_to_the_valence_top_of_the_other_spin_eV": "over 3"}, "ground_state": {"method": "r²SCAN+U", "program": "dft", "energy_above_hull_meV_per_atom": 10, "magnetic_order": "ferromagnetic", "kind_of_order_is_decided_in_this_method": false}, "notes_on_the_results": {"notes": ["Electrons, whose edge lies at Γ: 7.96 mₑ along b, 590 along a and over 18000 along c, with a harmonic mean of 23.6. Their density-of-states mass, that of one band with both spins which would hold as many carriers as all their valleys do, is 16.4 mₑ. Two bands of one spin meet at the edge. The other spin's edge lies about 0.65 eV higher.", "Holes, whose edge lies at Γ: 4.55 mₑ along b, 340 along c and 930 along a, with a harmonic mean of 13.4. Their density-of-states mass, that of one band with both spins which would hold as many carriers as all their valleys do, is 12.3 mₑ. At the edge's own wavevector, the next band of its spin lies 0.02 eV lower. Among the states within 0.1 eV of the edge, that vertical distance falls to zero. The other spin's edge lies about 4.42 eV lower.", "The remaining notes are on the crystal's structure and ground state.", "The magnetic order is undecided, since the lowest states are too close to rank with confidence."], "on_the_method": {"known_error": "We have no test on magnets or on bands as narrow as its electrons' and holes', whose masses depend strongly on the functional and the U, and whose real carriers often hop as small polarons."}}, "run_times": {"this_property": ["r²SCAN+U single point with band energies, 6 runs (32 atoms, 80 k-points, spin-polarised): from 29 s (bands at 2 k-points) to 2.0 min (bands at 320 k-points) on 16 vCPUs (AMD EPYC), summing to 8.0 min.", "BoltzTraP2, band interpolation and Boltzmann transport (32 atoms, 12 bands, 302 irreducible k-points): 6 s on 4 vCPUs (AMD EPYC).", "Together these used 2.1 vCPU-hours."]}}